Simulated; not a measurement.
{"what": "One Ar atom of 35 eV hits bare Mo(110), along the normal, as an ion from a plasma would", "aimed_at": "a point 0.1 Å from the middle of the widest gap between the top atoms", "series": "Other records change one of the energy, the projectile, the angle, the aim and the surface.", "method": "Born–Oppenheimer dynamics on r²SCAN forces from plane-wave PAW DFT in VASP, at a cutoff of 400 eV, with the PAW files Mo_sv_GW and Ar_GW, the Γ point, Gaussian smearing of 0.2 eV and no dipole correction. Our script moved the atoms by velocity Verlet, with a varying time step. The slab was relaxed in r²SCAN, to forces of 0.03 eV/Å, and starts at rest, with no thermal or zero-point motion. The Ar arrives as a neutral atom with 35 eV far from the surface, and stands for an ion that has been neutralised on its way in. The atoms at the slab's back are on weak springs, with friction and a mass of at least 16 daltons, so that they take up the shock as a deep solid would. Atoms over 5.4 Å to the side of the first contact have a weaker friction, which takes up what would have spread sideways, unless the projectile has touched them or they're off their sites. Spin-polarised states are tried as atoms come loose, but only for H and for those with two or more unpaired electrons when free, and not always for fast ones, which can be taken out from 1 Å beyond a bond's length. If a trial's state is lower, and the atom or group that gains the moment is loose, that gets the difference back as motion, having been pulled back by too high a state. Otherwise the difference is lost. Whatever comes clear of the slab is taken out of the cell, and its energy is corrected for the rest of its way by calculating it and the slab apart. The run ends 60 fs after the last atom had 1 eV or was on its way out, or at a limit of time or steps. It goes on for up to 510 fs after the hardest collision while a halogen, or a projectile heavier than He, is driven in and most of the energy is potential, since it may then rebound. If a bond has changed, an atom other than H is over 2 Å from its place, or the slab has gained or lost an atom, it's then relaxed with its back held, which is a sudden quench.", "surface": "The slab was cut from the bulk crystal, with 5 atomic layers. The lowest 2 are held at the bulk's places. For this impact it was repeated sideways, to 2.17 times the area. The cell is Mo₁₃₀, over 182 Å², and 8.8 Å thick. Here only 26 atoms count as its back, and the rest are free.", "known_errors": "This is one trajectory, and no yield or mean. The first collision changes smoothly with the aim and the energy, but what leaves and what damage stays can change wholly with a shift of a few tenths of an Å, as a real surface's vibrations would bring. The surface is undamaged, where one under a plasma is soon disordered. The electrons stay in their ground state, so an ion's neutralisation energy and any heating of the electrons are left out. Along the part of its path that lies no more than 1 Å outside the slab, Lindhard and Scharff's formula puts the projectile's loss to them at 1.6 eV (4% of its energy), which is only a rough guide for so slow an atom. The usual cells' sizes and frictions were tested with the learned potential NEP89 and a ZBL repulsion, on 780 impacts of Ar at 25 to 75 eV on 13 surfaces, against cells of about 800 to 1,500 atoms, which for the amorphous ones were wider but no deeper. The projectile's fate was the same in 97%, and the energy that it kept differed by a mean 0.4% of the impact's. Where either cell lost an atom off its top, both lost as many in about 70%. The counts of broken bonds differed by 28% of their mean. In r²SCAN this method passed our check against measured scattering and trapping of noble gases on Pt and W, which doesn't test damage or sputtering. For Xe of 4 to 14 eV on Pt(111), the 89 of 96 trajectories that left at the measured angles lost a mean 47% of their energy, against 53% measured at 800 K (Rettner, Barker and Bethune, Phys. Rev. Lett. 67, 2183 (1991), read off a later replot). Their mean error was 11% of the loss, and 34% of its larger changes, of which 94% had the right sign. That met the mark that we had set beforehand. Of He atoms of 8, 15 and 25 eV on W(100), in a narrower cell of 64 atoms with the c(2×2) reconstruction, 0 of 32, 4 of 32, 9 of 32 weren't reflected, which a thin slab and a short run overstate, against 1%, 6%, 20% measured (van Gorkum and Kornelsen, Radiat. Eff. 52, 25 (1980)). That met the mark that we had set beforehand.", "depths": "Depths count down from the host's top, which is the highest atom of its own elements in the slab at rest, outside any loose molecule, and are negative above that. Bonds are judged by distance.", "first_atoms_near_the_line_of_flight_in_r²SCAN": [{"atom": "Mo", "depth_Å": 0.0, "off_the_line_by_Å": 1.56, "bonded_to": "10 Mo", "its_shortest_bond_Å": 2.64, "Bader_charge_e": -0.06}, {"atom": "Mo", "depth_Å": 0.0, "off_the_line_by_Å": 1.72, "bonded_to": "10 Mo", "its_shortest_bond_Å": 2.64, "Bader_charge_e": -0.06}, {"atom": "Mo", "depth_Å": 0.0, "off_the_line_by_Å": 1.75, "bonded_to": "10 Mo", "its_shortest_bond_Å": 2.64, "Bader_charge_e": -0.06}, {"atom": "Mo", "depth_Å": 2.12, "off_the_line_by_Å": 0.51, "bonded_to": "14 Mo", "its_shortest_bond_Å": 2.64, "Bader_charge_e": 0.06}], "outcome_in_r²SCAN": "The Ar is reflected, and keeps 4.32 eV (12.3% of its energy). Nothing else leaves within 432 fs. No bond is left broken or new.", "the_trajectory_in_r²SCAN": {"fs": 432, "steps": 127, "the_projectile's_greatest_depth_Å": 0.66, "its_closest_approaches_Å": {"Mo": 1.69}, "what_came_clear": [{"what": "Ar", "through": "the top", "clear_after_fs": 163, "kinetic_energy_far_away_eV": 4.32, "degrees_from_the_normal": 3, "turned_by_degrees": 177, "cost_of_the_rest_of_its_way_when_taken_out_eV": 0.03}], "greatest_kinetic_energy_of_one_of_the_slab's_atoms_eV": {"Mo": {"in_the_trajectory": 7.18, "from_a_head-on_collision_of_two_free_atoms": 29.06}}, "where_the_energy_is_at_the_end_eV": {"the_motion_of_all_that_left": 4.32, "the_motion_of_all_that_stayed": 7.66, "potential_energy": 13.0, "taken_up_by_friction": 10.32, "lost_by_the_total's_error": -0.29}, "some_steps": {"columns": ["fs", "the projectile's depth, Å", "its kinetic energy, eV", "its nearest atom, Å", "the slab's kinetic energy, eV", "the potential energy, eV"], "rows": [[1.0, -3.92, 35.03, "Mo 4.22", 0.0, -0.03], [6.0, -3.27, 34.98, "Mo 3.62", 0.0, 0.04], [11.0, -2.62, 34.59, "Mo 3.05", 0.0, 0.4], [16.1, -1.97, 33.4, "Mo 2.51", 0.01, 1.58], [21.3, -1.32, 29.5, "Mo 2.05", 0.06, 5.42], [27.1, -0.69, 19.2, "Mo 1.76", 0.98, 14.84], [34.9, -0.07, 9.84, "Mo 1.74", 7.03, 18.13], [47.7, 0.62, 1.33, "Mo 1.69", 16.04, 17.69], [71.0, 0.16, 2.63, "Mo 2.46", 14.75, 17.72], [103.4, -1.14, 4.01, "Mo 2.85", 11.36, 19.54], [132.3, -2.44, 4.34, "Mo 3.55", 5.71, 24.08], [160.6, -3.74, 4.36, "Mo 4.57", 7.57, 21.03], [201.9, null, null, null, 11.85, 15.12], [413.6, null, null, null, 7.07, 13.95]]}}, "the_hardest_collision": {"about": "The step with the greatest force on the projectile, before anything had left. Its potential energy counts from the slab at rest and the projectile far away, and is a single point in each method on r²SCAN's structures. ", "fs": 47.7, "depth_Å": 0.62, "nearest_atom": "Mo", "distance_Å": 1.69, "r²SCAN_force_eV_per_Å": 30.9, "the_projectile's_kinetic_energy_eV": 1.33, "potential_energy_eV": {"r²SCAN": 17.68, "r²SCAN+rVV10": 17.41, "PBEsol": 16.14, "RPBE": 18.75}, "the_methods'_spread": "2.61 eV, which is 7% of the impact's energy"}, "starting_structure": {"about": "36 atoms at and beneath the first contact, relaxed in r²SCAN. All places are in Cartesian Å, with x and y from the aim, and z from the host's top. The line of flight crosses x = y = 0 at z = 0.00.", "cell": [[8.532, -10.725, 0.0], [13.745, 4.022, 0.0], [0.0, 0.0, 22.8]], "atoms": ["Mo 1.12 1.08 0.00", "Mo 0.64 -1.60 0.00", "Mo -1.73 -0.26 0.00", "Mo -1.25 2.42 0.00", "Mo 3.49 -0.26 0.00", "Mo -2.20 -2.94 0.00", "Mo 1.59 3.76 0.00", "Mo 3.01 -2.94 0.00", "Mo -4.10 1.08 0.00", "Mo 0.17 -4.28 0.00", "Mo 3.96 2.42 0.00", "Mo -4.57 -1.60 0.00", "Mo -0.78 5.11 0.00", "Mo -3.62 3.76 0.00", "Mo -0.31 0.41 -2.12", "Mo 2.06 -0.93 -2.12", "Mo -0.78 -2.27 -2.12", "Mo 2.54 1.75 -2.12", "Mo 0.17 3.09 -2.12", "Mo -2.68 1.75 -2.12", "Mo -3.15 -0.93 -2.12", "Mo 1.59 -3.61 -2.12", "Mo 4.91 0.41 -2.12", "Mo -2.20 4.43 -2.12", "Mo 4.43 -2.27 -2.12", "Mo -1.25 -4.95 -2.12", "Mo -3.62 -3.61 -2.12", "Mo 3.01 4.43 -2.12", "Mo -5.52 0.41 -2.12", "Mo 1.12 1.08 -4.37", "Mo 0.64 -1.60 -4.37", "Mo -1.73 -0.26 -4.37", "Mo -1.25 2.42 -4.37", "Mo 3.49 -0.26 -4.37", "Mo -2.20 -2.94 -4.37", "Mo 1.59 3.76 -4.37"]}, "run_times": ["r²SCAN relaxation in VASP, 2 runs (130 atoms): 4,029 to 4,378 s each on 32 vCPUs (AMD EPYC).", "single points of a free atom or molecule in VASP, in several spin states (r²SCAN) (1 atoms): 32 s on 16 vCPUs (AMD EPYC).", "a leg of a r²SCAN trajectory in VASP, 4 runs (131 atoms): 5,663 to 12,482 s each on 32 vCPUs (AMD EPYC, Intel Xeon).", "single points in VASP (r²SCAN, r²SCAN+rVV10, PBEsol, RPBE), 2 runs (130 to 131 atoms): 2,427 to 2,795 s each on 32 vCPUs (AMD EPYC).", "single points of a free atom or molecule in VASP, in several spin states (r²SCAN, r²SCAN+rVV10, PBEsol, RPBE) (1 atoms): 54 s on 16 vCPUs (AMD EPYC).", "r²SCAN relaxation in VASP, after an impact (130 atoms): 5,491 s on 32 vCPUs (Intel Xeon).", "r²SCAN single point in VASP, with Bader's charges by critic2 (130 atoms): 1,314 s on 32 vCPUs (AMD EPYC)."]}